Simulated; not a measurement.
{"series": "the N 1s line of N that is bonded to five Ti and one Al at an interface, from that of the TiN electrode there, by the stack", "what_changes": "the stack, and the atom's own place and strain", "about": "These values are gathered from the members' own records, and the series may have further members that aren't given here. A pair of members is compared in the methods that have both. The methods disagree on it if two put it in opposite orders, each by more than any stated margin, and it's otherwise too close to tell if one is within that margin. Signs are counted likewise. A percentage is null where the mean size is within the margin. Agreement between methods doesn't show that they're right.", "quantities": [{"quantity": "its shift, in eV", "methods_and_checks": ["XPS binding energies by ΔSCF in VASP 6.6.1, with plane waves to 420 eV and PAW potentials, in the meta-GGA r²SCAN, the meta-GGA LAK and the GGA PBEsol, each self-consistent. A binding energy is the total energy with one core electron taken from one atom, less the ground state's, with the atoms held. The valence electrons relax about the hole. The hole is spherical and has no spin, and the other core electrons are frozen, so there are no multiplets, spin–orbit splittings, satellites or widths. The structures were relaxed beforehand in our DFT code's r²SCAN. The runs have the one k-point (¼, ¼, 0), 0.2 eV of Gaussian smearing and no spin. The electron goes to the Fermi level, so the cell stays neutral. The hole's periodic images are removed by this study's own model of a Gaussian charge between grounded plates, with the oxide's calculated optical permittivity. The metal's electrons screen the hole, partly on its own atom, whose gain is counted in the bands within about 1 eV of the Fermi level. Holes are made only in the metal and within about 5.5 Å of it, since in so small a cell a further one and its images can pull the oxide's conduction band down to the Fermi level. Each binding energy is calculated as a difference from the same line in a gas, and put on an absolute scale by the measured N 1s at 405.56 eV in NH₃ (as given in Huang, J. Chem. Theory Comput., 20, 7990, 2024). A shift uses no measured value. Against measurements, this study's HSE06 values (r²SCAN's at metals) were off on average by 0.32 eV (28.4%) in 55 shifts of atoms at interfaces or defects (with the right sign in 50 of the 51 of 0.3 eV or more), 0.33 eV (12.1%) in 16 shifts between layers (with the right sign in 16 of the 16 of 0.3 eV or more) and 0.42 eV (42% of a typical shift of 1 eV) in 38 lines counted from another element's or from a metal's Fermi level. Our marks are 25% with nine right signs in ten for each of the first two groups, and 0.5 eV for the third. By those, the first misses. Without GeO₂'s values, whose miss led us to change Ge's PAW file, the first group was 0.29 eV (26.6%) off, and the first misses. 49 more measured values have no calculated one. A measured peak's assignment to a bonding is itself often inferred, and some were measured on another shell, as Ga's and Ge's 3d. As a test of the frozen core, HSE06's shifts between gas molecules were set against all-electron ΔSCF in PySCF: N 1s was, on average over 5 shifts, 0.07 eV (2%) off. Each value is one atom's, in one small model, and atoms of one bonding differ by a few tenths of an eV in a glass. The core is frozen but for the hole."], "members": [{"member": "N2 in a stack of amorphous Al₂O₃ between TiN(001) electrodes with 5.2 more O per nm², in the electrode's outer plane at interface 2", "r²SCAN": -0.71, "LAK": -0.73, "PBEsol": -0.67}, {"member": "N4 in a stack of amorphous Al₂O₃ between TiN(001) electrodes, in the electrode's outer plane at interface 2", "note": "In r²SCAN this glass's bands lie about 0.6 eV lower in its middle than near its faces, which a charged defect feels. ", "r²SCAN": -0.13, "LAK": -0.12, "PBEsol": -0.14}], "agreement": {"margin": 0.1, "all methods": {"on_each_member's_sign": {"agree": 2, "disagree": 0}, "on_each_pair's_order": {"agree": 1, "disagree": 0}}, "LAK against r²SCAN": {"on_each_member's_sign": {"agree": 2, "disagree": 0}, "on_each_pair's_order": {"agree": 1, "disagree": 0}, "mean_difference": -0.005, "mean_absolute_difference_as_percent_of_the_mean_size": 3.6, "mean_absolute_difference_in_changes_between_members_as_percent_of_their_mean_size": 5.2}, "PBEsol against r²SCAN": {"on_each_member's_sign": {"agree": 2, "disagree": 0}, "on_each_pair's_order": {"agree": 1, "disagree": 0}, "mean_difference": 0.015, "mean_absolute_difference_as_percent_of_the_mean_size": 6.0, "mean_absolute_difference_in_changes_between_members_as_percent_of_their_mean_size": 8.6}}}]}